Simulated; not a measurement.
{"formula": "Sr4AlRuO8", "space_group": "Cmmm", "property": "magnetic ground state among collinear orders", "method": {"name": "r²SCAN", "program": "dft", "known_error": "On insulators without a U in our tests, it told rightly whether a magnet has a net moment or is an antiferromagnet in 124 of 135, missed measured ordered moments by 0.4 μB on average, and gave an order to 9 of 22 that really have none. Its competing phases and elements may have used one too. Put on one zero, their energies agreed within 0.13 meV per atom in nine of ten, but about one magnetic run in fifty ended in another state."}, "notes": ["The moments are spins alone, and a site's is that within a sphere whose radius is about 0.4 of its atom's shortest bond. That holds only a third to three quarters of a 4d or 5d ion's spin.", "A label such as O2 counts that element's sites, in the structure's order."], "caution": "Some of these results are doubtful; see the notes after them.", "values": {"magnetic_order": "antiferromagnetic", "kind_of_order_is_decided_in_this_method": true, "net_moment_μB_per_formula_unit": 0.0, "site_moments_μB": {"Ru": [1.48, -1.48], "O2": [0.09, -0.09], "O3": [0.14, -0.14]}, "list_of_orders": [{"order": "the ground state's order (spins opposed in all of the Ru–Ru pairs at 5.43 Å and half at 6.83 Å)", "energy_meV_per_magnetic_atom": -33}, {"order": "spins opposed in half of the Ru–Ru pairs at 5.43 Å and all at 6.83 Å", "energy_meV_per_magnetic_atom": -19.4}, {"order": "spins opposed in half of the Ru–Ru pairs at 5.43 Å and half at 6.83 Å", "energy_meV_per_magnetic_atom": -19.3}, {"order": "spins opposed in half of the Ru–Ru pairs at 5.43 Å and none at 6.83 Å", "energy_meV_per_magnetic_atom": -19.0}, {"order": "parallel spins", "energy_meV_per_magnetic_atom": 0}]}, "structure": {"cell": {"a": 5.434, "b": 12.527, "c": 5.431}, "sites": [["Sr", "4i", 0, 0.3528, 0], ["Sr", "4j", 0, 0.1435, 0.5], ["Al", "2a", 0, 0, 0], ["Ru", "2c", 0.5, 0, 0.5], ["O", "4i", 0, 0.1541, 0], ["O", "4j", 0, 0.3408, 0.5], ["O", "8o", 0.2486, 0, 0.249]], "relaxed_in": "r²SCAN", "starting_structure": "a calculated one, made by putting other elements into a structure from the Materials Project or the Crystallography Open Database and relaxing it with the learned potential PET-OMat"}, "ground_state": {"method": "r²SCAN", "program": "dft", "energy_above_hull_meV_per_atom": 0}, "notes_on_the_results": {"notes": ["By their coarse meshes of k-points, the list's energies can be several meV off.", "Spins are opposed in all of the Ru–Ru pairs at 5.43 Å and in half at 6.83 Å. The spins form alternating (111) layers, 3.7 Å apart.", "This is the lowest state found from seven collinear starts. The list's distances and energies, per Ru, are from rougher runs with fewer k-points, on the structure relaxed from parallel spins. With the full k-points, and relaxed only where that promised a gain, this state lies 33 meV per Ru below parallel spins. Relaxing this order promised next to no gain, so its structure is the one to which the parallel start relaxed. The list leaves out further states, from −1.0 up.", "Without a U, the gap in r²SCAN of a compound with moments on an open d shell can be several times too narrow.", "The ground state leaves out spin–orbit coupling, which is strong on Ru, and can change or remove the moments, and with them the order and any gap."]}}